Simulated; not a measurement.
{"formula": "Sr3BN3", "space_group": "P4/mmm", "property": "point defect", "of": {"defect": "S on N's site", "site": ["N", "1c", 0.5, 0.5, 0]}, "method": {"name": "HSE06 supercell at one k-point, with the atoms held where r²SCAN left them after a search in PBEsol, and corrected for its size", "program": "VASP 6.6.1, with our DFT code for the band gap and the permittivities, and pydefect 0.10.1 for the correction"}, "notes": ["Charges from +1 to −1 were calculated, in a supercell of 56 atoms whose images lie 10.8 Å apart. There, at one mean-value k-point, away from Γ, VASP relaxed eleven defect structures with PBEsol, and then, with r²SCAN, the best at each charge that the defect held. A relaxation stops, often at its first step in the second functional, once it is predicted to gain under 4 meV more in the first or 8 meV in the second, and that gain is counted. One that runs out of steps may have up to 50 meV left. The size correction (after Kumagai and Oba) uses a static permittivity of 17 to 21 by axis. Of two sites it is on the one that is lowest at a charge of +1, by 3.19 eV in PBEsol. Its other charges were started only there, and on another site its levels may differ.", "Only the nearest neighbours are listed, so longer bonds may be left out.", "A shallow level's depth isn't the hybrid's own, since the model takes its mass and permittivity from the study in r²SCAN."], "caution": "Some of these results are doubtful; see the notes after them.", "values": {"host_band_gap_eV": 1.33, "stable_charges": [1, 0], "transition_levels": [{"charges": "+1/0", "above_valence_band_eV": 1.31, "below_conduction_band_eV": 0.01, "kind": "shallow donor"}]}, "structure": {"cell": {"a": 3.825, "c": 8.395}, "sites": [["Sr", "1a", 0, 0, 0], ["Sr", "2h", 0.5, 0.5, 0.2858], ["B", "1b", 0, 0, 0.5], ["N", "1c", 0.5, 0.5, 0], ["N", "2g", 0, 0, 0.3392]], "relaxed_in": "r²SCAN", "starting_structure": "a calculated one from the Open Quantum Materials Database"}, "ground_state": {"method": "r²SCAN", "program": "our DFT code", "energy_above_hull_meV_per_atom": 0, "magnetic_order": "none"}, "notes_on_the_results": {"notes": ["VASP then ran HSE06 on two of the defect's structures and on the perfect cell, with the atoms held. Those are the states that were stable in r²SCAN or might become so, and the hybrid hasn't tested any other charge. The valence-band top is the perfect cell's highest level, moved by r²SCAN's step from its k-point to the true top, and the gap of 1.3 eV is HSE06's by our DFT code.", "As the Fermi level rises through the gap, the defect's charge goes from +1 to 0. (+1/0) is shallow: no deeper state of its electron was found, and a hydrogen-like model with a calculated band mass of 0.33 free-electron masses binds it by roughly 0.012 eV. No negative state was found to be stable in the gap.", "Counting from the valence-band top, the study from r²SCAN's energies, in the same gap, has (+1/0) shallow, about 0.012 eV from the conduction-band bottom by a hydrogen-like model.", "At a charge of +1, it has 6 Sr at 2.73 to 2.87 Å, where N had 6 Sr at 2.40 to 2.70 Å.", "In HSE06 some of the charge is in a band at a charge of 0, so that state is left out.", "At a charge of −1 the extra electrons spread widely from each of the search's usual starting structures that settled in PBEsol, whose conduction band lies too low. So four distorted starting structures were relaxed again at a k-point where that band lies 0.32 eV higher. None gave a settled structure with those electrons localised in the gap. A DX centre isn't ruled out.", "These further numbers aren't settled. A state at a charge of 0 isn't counted, since some of the charge is in a band. If it is counted, then by HSE06's own states, at +1 and 0, (+1/0) lies 0.50 eV inside the conduction band. The energy of so spread an electron depends on the cell. At its one k-point, the perfect crystal's lowest empty level lies 0.73 eV above the conduction-band bottom, and the electron gains up to 0.13 eV by exchange with itself.", "The remaining notes are on the crystal's structure and ground state.", "At its size, the gap in r²SCAN is typically 20 to 40% too narrow, by our tests, and can be under half the real one."], "on_the_method": {"known_error": "Twenty donors' levels were 0.13 eV from measured ones on average, but the eight deeper than 0.1 eV were 0.3 off and the worst 1.2."}}, "run_times": {"this_property": ["Our DFT code, r²SCAN single point (7 atoms, 72 k-points): 6 s on 4 vCPUs (Intel Xeon).", "Our DFT code, HSE06 single point (7 atoms, 128 k-points): 18 s on 16 vCPUs (Intel Xeon).", "Our DFT code, r²SCAN single point with band energies (7 atoms, 144 k-points, bands at 4 k-points): 8 s on 4 vCPUs (Intel Xeon).", "Our DFT code, r²SCAN DFPT Γ-point phonons, permittivity and Born charges with their ground state (7 atoms, 192 k-points, 605-point k-mesh for the density and further k-points of its own for the field's response): 23 s on 16 vCPUs (AMD EPYC).", "pydefect, finite-size charge corrections, 11 runs: 2 to 3 s each on 4 vCPUs, summing to 23 s.", "Its runs, timed or not, include those on the perfect crystal, and the semilocal search for the defect's structures."]}}